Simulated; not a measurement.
{"formula": "ScZn2", "space_group": "P-62m", "property": "orbital make-up of the electronic states", "method": {"name": "r²SCAN, with Löwdin's projections of the states", "program": "our DFT code", "known_error": "In our tests on 61 crystals, our DFT code and VASP agreed within 0.05 eV on a centre and 1 point on a share nine times in ten, but another choice of orbitals often changes a share by 10 to 60% of itself, and typically moves a centre by 0.1 eV, or by 0.3 for an early metal's d and 0.7 for a metal's p."}, "notes": ["Our DFT code projects the states on free atoms' orbitals, made orthogonal by Löwdin's method, and our own script averages over energy, so counts and shares are approximate.", "A shell's centre is the mean energy of the middle 80% of its filled states, over all its element's atoms, and its marks are the means around their 10% and 90% points. Its count includes its share of the bonds, so a formally empty shell has one too.", "In our tests against measurement (in arXiv:1505.05245 and arXiv:2007.11150), r²SCAN put the d states of Zn and Cd 1.6 to 3.2 eV too high.", "Energies are from the Fermi level, and states are counted down to −17 eV. A shell may have gaps between its marks, so its centre is a mean and needn't be a level. Weight in a distant band can pull a mark far out, and the centre too.", "Densities of states are of both spins, and are converged to about 5%, except beside narrow peaks and in dips. Those at the Fermi level are averaged over about 0.1 eV, so beside a steep edge they take in its tail.", "The rest of the states lies in shells that aren't named, such as most elements' outer s, or in no orbital, as between the atoms. Most metals' empty p shells aren't projected on, so their neighbours' counts and shares take in part of that weight.", "The d shell of Sc is wide enough to take in part of the neighbours' states, so its weight in the filled states and at the Fermi level can be too high."], "structure": {"cell": {"a": 7.023, "c": 3.577}, "sites": [["Sc", "3f", 0.4068, 0, 0], ["Zn", "1a", 0, 0, 0], ["Zn", "2d", "1/3", "2/3", 0.5], ["Zn", "3g", 0.7377, 0, 0.5]], "relaxed_in": "r²SCAN", "starting_structure": "a calculated one from the Alexandria database"}, "values": {"filled_shells": {"Sc 3d": {"electrons_per_atom": 2.2, "centre_eV": -1.56, "lower_mark_eV": -5.3, "upper_mark_eV": -0.2}, "Zn 3d": {"electrons_per_atom": 9.9, "centre_eV": -7.36, "lower_mark_eV": -7.8, "upper_mark_eV": -6.9}}, "states_at_the_fermi_level_per_eV_per_atom": 0.4, "mean_states_per_eV_per_atom_in_ranges_from_the_fermi_level": {"−1.5 to 0 eV": 0.57, "−0.3 to 0 eV": 0.56, "0 to 0.3 eV": 0.41, "0 to 1.5 eV": 0.59}, "shares_at_the_fermi_level_percent": {"Sc 3d": 66, "Zn 3d": 1, "the rest": 33}, "states_at_the_fermi_level_per_eV_per_atom_of_its_element": {"Sc 3d": 0.8, "Zn 3d": 0.008}}, "ground_state": {"method": "r²SCAN", "program": "our DFT code", "energy_above_hull_meV_per_atom": 19, "magnetic_order": "none"}, "notes_on_the_results": {"notes": ["Within 1.5 eV of the Fermi level the density of states, per eV and atom and averaged over about 0.1 eV, is highest (0.97) at +1.30 eV. Within 1.5 eV of the Fermi level it is lowest (0.30) at −1.40 eV.", "The remaining notes are on the crystal's structure and ground state.", "The crystal lies 19 meV per atom above another structure of this formula, one built by analogy with a form of LuZn₂, in space group P6/mmm."]}, "run_times": {"this_property": ["Our DFT code, r²SCAN single point with density of states (9 atoms, 360 k-points, 2,178-point k-mesh for the density of states): 20 s on 16 vCPUs (Intel Xeon)."]}}